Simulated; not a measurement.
{"formula": "SrMg2Al2N4", "space_group": "Cm", "property": "Raman spectrum", "method": {"name": "harmonic modes at Γ, from force constants, Born charges and Raman tensors by perturbation theory in r²SCAN, with Placzek's formula for a powder's areas at 532 nm and 300 K, off resonance", "program": "The DFT code, with our own scripts for the modes, their symmetries and their areas", "known_error": "In our tests on 40 insulators, half of 110 measured Raman lines were met within 1.4%, and nine in ten within 7%; the line of largest area was the one that is measured strongest in 8 of 10 crystals (whose spectra we took from memory), and no efficiency was set against a measured one."}, "notes": ["Strongest means of largest area. Widths aren't calculated, and a narrow line may stand taller.", "Only a few kinds of bond are examined in naming a mode's motion, so it may also stretch others.", "Stability away from Γ wasn't calculated.", "The remaining notes are on the crystal's structure and ground state.", "The gap in r²SCAN is typically 20 to 30% too narrow, by our tests."], "caution": "The crystal's structure or ground state is in some doubt; see the notes after the results.", "structure": {"cell": {"a": 11.489, "b": 3.316, "c": 8.168, "beta": 134.59}, "sites": [["Sr", "2a", 0, 0, 0], ["Mg", "2a", 0.1788, 0, 0.5511], ["Mg", "2a", 0.6438, 0, 0.8252], ["Al", "2a", 0.3765, 0, 0.1855], ["Al", "2a", 0.8151, 0, 0.4577], ["N", "2a", 0.2653, 0, 0.871], ["N", "2a", 0.4005, 0, 0.6285], ["N", "2a", 0.5988, 0, 0.347], ["N", "2a", 0.7996, 0, 0.2108]], "relaxed_in": "r²SCAN", "starting_structure": "a calculated one, made by putting other elements into a structure from the Materials Project or the Crystallography Open Database and relaxing it with the learned potential PET-OMat"}, "values": {"lines_allowed_by_symmetry": 24, "strongest_line_cm-1": 507, "strongest_line_percent_of_area": 26, "strongest_line_efficiency_1e-9_per_cm_per_sr": 110, "total_efficiency_1e-9_per_cm_per_sr": 430, "lines": [{"frequency_cm-1": 110, "symmetry": "A″", "area_percent_of_strongest": 13, "kinetic_energy_and_motion": "Sr 64%"}, {"frequency_cm-1": 134, "symmetry": "A′", "area_percent_of_strongest": 4, "kinetic_energy_and_motion": "Sr 47%, N 28%"}, {"frequency_cm-1": 159, "symmetry": "A′", "area_percent_of_strongest": 28, "kinetic_energy_and_motion": "Sr 59%, N 16%"}, {"frequency_cm-1": 201, "symmetry": "A′", "area_percent_of_strongest": 17, "kinetic_energy_and_motion": "N 49%, Mg 26%"}, {"frequency_cm-1": 250, "symmetry": "A″", "area_percent_of_strongest": 3, "kinetic_energy_and_motion": "Mg 42%, N 32%, Al 27%"}, {"frequency_cm-1": 271, "symmetry": "A′", "area_percent_of_strongest": 19, "kinetic_energy_and_motion": "Mg 71%, N 16%"}, {"frequency_cm-1": 323, "symmetry": "A′", "area_percent_of_strongest": 11, "kinetic_energy_and_motion": "Mg 72%, N 23%"}, {"frequency_cm-1": 327, "symmetry": "A″", "area_percent_of_strongest": 3, "kinetic_energy_and_motion": "Mg 45%, Al 29%, N 25%"}, {"frequency_cm-1": 332, "symmetry": "A″", "area_percent_of_strongest": 1, "kinetic_energy_and_motion": "Al 49%, Mg 26%, N 25%"}, {"frequency_cm-1": 355, "symmetry": "A′", "area_percent_of_strongest": 4, "kinetic_energy_and_motion": "Al 38%, N 35%, Mg 27%"}, {"frequency_cm-1": 397, "symmetry": "A′", "area_percent_of_strongest": 5, "kinetic_energy_and_motion": "Al 45%, N 32%, Mg 22%"}, {"frequency_cm-1": 417, "symmetry": "A′", "area_percent_of_strongest": 41, "kinetic_energy_and_motion": "Al 54%, N 30%"}, {"frequency_cm-1": 489, "symmetry": "A′", "area_percent_of_strongest": 20, "kinetic_energy_and_motion": "Mg 53%, N 36%"}, {"frequency_cm-1": 507, "symmetry": "A′", "area_percent_of_strongest": 100, "kinetic_energy_and_motion": "N 64%, Al 31%"}, {"frequency_cm-1": 538, "symmetry": "A′", "area_percent_of_strongest": 5, "kinetic_energy_and_motion": "N 48%, Al 35%, Mg 16%"}, {"frequency_cm-1": 547, "symmetry": "A″", "area_percent_of_strongest": 8, "kinetic_energy_and_motion": "N 72%, Mg 20%"}, {"frequency_cm-1": 557, "symmetry": "A″", "area_percent_of_strongest": 7, "kinetic_energy_and_motion": "N 67%, Al 26%; stretches Al–N"}, {"frequency_cm-1": 561, "symmetry": "A′", "area_percent_of_strongest": 30, "kinetic_energy_and_motion": "N 51%, Al 34%"}, {"frequency_cm-1": 582, "symmetry": "A″", "area_percent_of_strongest": 18, "kinetic_energy_and_motion": "N 73%, Al 25%; stretches Al–N"}, {"frequency_cm-1": 586, "symmetry": "A″", "area_percent_of_strongest": 14, "kinetic_energy_and_motion": "N 71%, Mg 28%"}, {"frequency_cm-1": 636, "symmetry": "A′", "area_percent_of_strongest": 14, "kinetic_energy_and_motion": "N 77%; stretches Al–N"}, {"frequency_cm-1": 667, "symmetry": "A′", "area_percent_of_strongest": 6, "kinetic_energy_and_motion": "N 77%, Al 20%; stretches Al–N"}, {"frequency_cm-1": 700, "symmetry": "A′", "area_percent_of_strongest": 9, "kinetic_energy_and_motion": "N 85%; stretches Al–N"}, {"frequency_cm-1": 775, "symmetry": "A′", "area_percent_of_strongest": 1, "kinetic_energy_and_motion": "N 88%; stretches Al–N"}], "optical_modes_by_where_symmetry_allows_them": {"Raman and infrared": "16A′ + 8A″"}, "mean_electronic_permittivity": 4.82}, "ground_state": {"method": "r²SCAN", "program": "dft", "energy_above_hull_meV_per_atom": 14, "magnetic_order": "none"}, "notes_on_the_results": {"notes": ["In the vibration at 507 cm⁻¹, with the largest move of an atom taken as 0.1 Å, the first-order changes of length include −0.04 to +0.04 Å for Al–N (1.88 to 1.96 Å long, and changing most at 1.88), −0.04 to +0.04 Å for Mg–N (2.02 to 2.28 Å long, and changing most at 2.28) and +0.03 to +0.08 Å for Sr–N (2.67 to 3.04 Å long, and changing most at 3.04).", "For the three strongest lines, the sites with at least 15% of the kinetic energy are: Al1 (29%), N4 (26%), N3 (18%) and N2 (17%) in the A′ line at 507 cm⁻¹; Al2 (39%), N1 (17%) and Al1 (16%) in the A′ line at 417 cm⁻¹; N1 (41%) and Al1 (24%) in the A′ line at 561 cm⁻¹. An element's sites are numbered in the structure's order.", "Polar modes are given at their transverse frequencies, with only the Raman area that is scattered within about 15 cm⁻¹ of those. Their longitudinal and oblique waves scatter at other frequencies, up to 815 cm⁻¹, and are left out of the lines, the total and the shares.", "The remaining notes are on the crystal's structure and ground state.", "The crystal lies 14 meV per atom above another structure of this formula, one from our own calculations in space group P4/m."]}, "run_times": {"this_property": ["r²SCAN DFPT Γ-point phonons, permittivity and Born charges with their ground state (9 atoms, 81 k-points, further k-points of its own for the field's response): 11 s on 16 vCPUs (AMD EPYC).", "r²SCAN DFPT Raman tensors and χ⁽²⁾ with their ground state (9 atoms, 50 k-points, 324-point k-mesh for the density and further k-points of its own for the field's response): 56 s on 16 vCPUs (AMD EPYC).", "Together these used 18 vCPU-minutes."]}}